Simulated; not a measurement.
{"formula": "MnN2F4", "space_group": "C2/m", "property": "refractive index and optical absorption", "method": {"name": "r²SCAN+U+rVV10 by independent particles, moved to HSE06's gap, without excitons, local fields, phonons or spin–orbit coupling", "program": "dft", "known_error": "We have no test on magnets, and in our tests on 54 other crystals with direct gaps over 1.2 eV, it missed the refractive index measured below the gap by 3% on average."}, "notes": ["In a magnet one shift for all transitions is crude, and those within an ion's own shell, which colour many such crystals, are missing. Local fields would lower the index and the absorption most for light polarised perpendicular to its chains.", "The onsets share the error of HSE06's gap. In our tests on 44 magnetic insulators of 3d metals, HSE06 missed the measured gap, mostly an edge of absorption, by 0.7 eV on average, and was usually too wide.", "Coordinates of k are in the reciprocal axes of the conventional cell.", "The remaining notes are on the crystal's structure and ground state.", "In our tests on five chlorides and bromides, the gap in r²SCAN with a U was up to 1.5 eV too narrow. We have tested no fluoride, whose gap may be several eV too narrow.", "r²SCAN+U+rVV10 can choose the wrong magnetic order, or give one to a crystal that really has none."], "caution": "The crystal's structure or ground state is in some doubt; see the notes after the results.", "structure": {"cell": {"a": 9.751, "b": 2.924, "c": 8.323, "beta": 124.22}, "sites": [["Mn", "2a", 0, 0, 0], ["N", "4i", 0.4348, 0, 0.4749], ["F", "4i", 0.0894, 0, 0.8691], ["F", "4i", 0.3666, 0, 0.8513]], "relaxed_in": "r²SCAN+U+rVV10 (U = 1.7 eV on Mn)", "starting_structure": "a calculated one from the Alexandria database"}, "values": {"refractive_index_at_long_wavelengths": 1.61, "electronic_permittivity": 2.59, "refractive_index_at_589_nm": 1.64, "refractive_index_at_589_nm_by_polarisation": {"at 54° from c": 1.54, "along b": 1.61, "at 20° from a": 1.77}, "birefringence_at_long_wavelengths": 0.212, "birefringence_at_589_nm": 0.232, "abbe_number": 27, "onset_of_direct_absorption_at_1_per_μm_eV": 3.75, "onset_above_band_gap_eV": 0.63, "onset_of_direct_absorption_at_10_per_μm_eV": 5.71, "direct_absorption_at_589_nm_per_μm": 0, "efficiency_of_an_ideal_solar_cell_0.5_μm_thick_by_direct_absorption_percent": 0.5}, "ground_state": {"method": "r²SCAN+U+rVV10", "program": "dft", "energy_above_hull_meV_per_atom": 75, "magnetic_order": "ferromagnetic", "kind_of_order_is_decided_in_this_method": false}, "notes_on_the_results": {"notes": ["Every transition is moved up by 1.62 eV, which makes the least direct gap 3.40 eV, as in HSE06. The band gap in HSE06 is 3.12 eV, and without phonons nothing is absorbed between the two.", "The transition across r²SCAN+U+rVV10's least direct gap, at a point near k = (0.82, 0.43, 0.1), is forbidden or nearly so: its Kane energy 2|p|²/m is under 0.01 eV. No transition at that point up to 3.0 eV higher has a mean Kane energy of 1 eV.", "Direct absorption that is under 1 per μm, but can still matter in a thick piece, begins at the least direct gap of 3.40 eV.", "Some polarisation reaches 1 per μm at 3.73 eV, and at 5.67 eV all of them do, a spread of 1.95 eV. The first polarisation lies along b and the last along c, 90° apart. In between, the strongest absorption falls back to 0.47 per μm, at 3.94 eV.", "Up to 10 eV, the mean ε₂, smoothed by 0.1 eV, has 5 peaks, of which the lowest in energy and the most prominent are 0.36 at 4.4 eV, 4.1 at 6.6 eV, 2.6 at 8.0 eV and 1.8 at 9.6 eV.", "Sunlight (AM1.5G) offers 1.3 mA/cm² above the band gap of 3.12 eV, of which a film 500 nm thick on a mirror, with no reflection at its front, absorbs 0.2 by direct transitions. With only the radiative loss of a perfect absorber with that gap, a film's efficiency would be 0.5%.", "The remaining notes are on the crystal's structure and ground state.", "The crystal's relaxation began in space group P-1 with 7 atoms in the primitive cell, and ended within 0.03 Å of the higher symmetry of space group C2/m.", "The magnetic order is undecided, since the lowest states are too close to rank with confidence."]}, "run_times": {"this_property": ["HSE06 single point with band energies (7 atoms, 80 k-points, bands at 6 k-points, spin-polarised): 24 s on 16 vCPUs (AMD EPYC).", "r²SCAN+U+rVV10 single point with independent-particle optics, 2 runs (7 atoms, 416 k-points, spin-polarised): 33 s (1 k-point for the optics, 16 empty bands) and 1.8 min (27 empty bands, k·p interpolation between the k-points) on 16 vCPUs (AMD EPYC).", "Together these used 43 vCPU-minutes."]}}